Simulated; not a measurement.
{"formula": "Sr2CoO4", "space_group": "I4/mmm", "property": "surface energy and work function", "of": {"face": "(1 0 1)", "terminations": ["half a plane of O, with CoO at 0.55 Å beneath it as cut", "half a plane of O, with Sr at 0.72 Å beneath it as cut"]}, "method": {"name": "r²SCAN on a slab", "program": "dft", "known_error": "In our r²SCAN tests on four faces of Fe and Ni, work functions were 0.25 to 1.0 eV too low, and Fe's mean surface energy matched measurement; other magnets' are untested."}, "notes": ["The slab was started in the crystal's magnetic order, and no other was tried at the face.", "The surface stress is rough: in our test on one face of a metal, it went from 0.8 to 1.9 N/m with the mesh and the thickness.", "The moments are sizes, for each element's outermost atoms, however deep those lie. Each is within a sphere whose radius is about 0.4 of its atom's shortest bond, so a change in that bond at the face changes the value by that alone.", "The cut leaves half of one plane on each side, and a face that ends in a whole plane can have very different values.", "The cut breaks 26.0 Sr–O (2.50 to 2.70 Å) and 6.0 Co–O (1.86 to 1.91 Å) bonds per nm², for the two new faces together.", "The slab's two sides differ, so its energy and stress are their means, and any pair of numbers is in the order of the terminations.", "The slab's atoms weren't shaken in DFT, so any distortion that orders the orbitals at the face may have been missed. In our tests with a U on six faces whose ions have a choice of orbitals, shaking lowered two surface energies, by 12 and 23%.", "The slab is bare and stoichiometric. A learned potential (PET-OMat) chose its cut and starting positions, from which r²SCAN relaxed it, with its middle held. A reconstruction may have been missed, and no other thickness was tried.", "The remaining notes are on the crystal's structure and ground state.", "A real form can lie above another if it is made at high pressure or temperature. DFT can also misrank two forms, as r²SCAN puts rutile above anatase, and hcp Co above bcc.", "Without a U, r²SCAN can turn an insulating oxide or halide with moments into a metal.", "r²SCAN can give a metal moments that are too large, or that the real one lacks, and can choose the wrong order."], "caution": "Some of these results are doubtful; see the notes after them.", "values": {"mean_surface_energy_J_per_m2": 1.14, "work_function_eV": [5.88, 3.34], "mean_tensile_surface_stress_averaged_over_directions_N_per_m": 0.2, "outer_atoms_move_out_from_slab_middle_A": [{"O": 0.05}, {"O": -0.4}], "moment_within_spheres_of_topmost_atoms_μB": [{"Co": 1.85}, {"Co": {"least": 1.17, "greatest": 1.63}}], "their_moment_within_spheres_in_the_crystal_μB": [{"Co": 1.69}, {"Co": 1.69}]}, "structure": {"cell": {"a": 3.806, "c": 12.329}, "sites": [["Sr", "4e", 0, 0, 0.358], ["Co", "2a", 0, 0, 0], ["O", "4c", 0, 0.5, 0], ["O", "4e", 0, 0, 0.1548]], "relaxed_in": "r²SCAN", "starting_structure": "a calculated one from the Materials Project", "slab": {"atoms": 42, "thickness_A": 10.7, "surface_cell": {"a": 6.73, "b": 7.77, "gamma": 73.2}}}, "ground_state": {"method": "r²SCAN", "program": "dft", "energy_above_hull_meV_per_atom": 18, "magnetic_order": "ferromagnetic", "kind_of_order_is_decided_in_this_method": false}, "notes_on_the_results": {"notes": ["In r²SCAN+U (U = 2.3 eV on Co) the crystal is a metal. Here it's relaxed and cut without the U, which our slabs keep only for closed shells, or for magnets with a clear gap. The slab's d or f electrons may still have settled in other orbitals than the crystal's, which isn't checked directly.", "Another cut of this face gives 1.25 J/m², as the mean of its two sides.", "Another cut of this face gives 1.18 J/m², as the mean of its two sides.", "Another cut of this face gives 1.22 J/m².", "The remaining notes are on the crystal's structure and ground state.", "The crystal lies 18 meV per atom above another structure of this formula, one built by analogy with a form of Ba₂CoO₄, in space group P2_1/c.", "The magnetic order is undecided, since the lowest states are too close to rank with confidence.", "A distortion to a lower symmetry strains the crystal by up to 2.1%, which is averaged out in the structure that is given."]}, "run_times": {"this_property": ["The learned potential PET-OMat, first guess at the structure, which DFT may not use (7 atoms): 8 s on 4 vCPUs (AMD EPYC).", "The learned potential PET-OMat, screening and relaxations of candidate slabs, 3 runs (at most 96 atoms): from 48 s (1 face) to 4.9 min (13 faces) on 16 vCPUs, summing to 6.7 min.", "r²SCAN relaxation in a fixed cell, 6 runs (spin-polarised, cell with vacuum): from 26 s (14 atoms, 100 k-points, 5 steps) to 6.6 min (42 atoms, 30 k-points, 7 steps) on 16 vCPUs (AMD EPYC), summing to 23 min.", "r²SCAN single point, 8 runs (spin-polarised): from 24 s (14 atoms, 210 k-points, cell with vacuum) to 9.9 min (42 atoms, 63 k-points, cell with vacuum) on 16 vCPUs (AMD EPYC), summing to 34 min.", "r²SCAN single point, 2 runs (spin-polarised): 5.7 min (14 atoms, 1,375 k-points) and 6.7 min (7 atoms, 2,310 k-points) on 4 vCPUs (Intel Xeon).", "r²SCAN single point with band energies (56 atoms, 55 k-points, bands at 18 k-points, spin-polarised, cell with vacuum): 2.5 min on 16 vCPUs (AMD EPYC).", "Together these used 18 vCPU-hours.", "These runs were for 6 cuts of its faces together."]}}